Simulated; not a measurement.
{"material": "amorphous Si₅₆Al₃₇Zr₇ oxynitride with 6% N", "nominal_atomic_percent": {"Al": 13.4, "N": 3.83, "O": 59.97, "Si": 20.27, "Zr": 2.53}, "how_its_cells_were_made": "The learned potential PET-MAD-S 1.6 cooled 6 melts of about 100 atoms (starting temperature 3700 to 4300 K) at 82 to 95 K/ps, with its pressure corrected to DFT's, to 45% of their starting temperature, and then to 300 K in a few ps. VASP, in r²SCAN+rVV10 without spin, then relaxed each glass's atoms and volume at 0 K. Springs kept the hot anions from pairing. So fast a quench leaves more disorder than a real glass has, and the composition may really crystallise or unmix.", "cell": "Number 3 of 6. One cell's values scatter about the glass's.", "atoms_in_the_cell": {"Al": 12, "N": 4, "O": 58, "Si": 20, "Zr": 3}, "structure": {"method": "A learned potential's quench, last relaxed in r²SCAN+rVV10 by our DFT code.", "cubic_cell_side_angstrom": 10.586, "positions_angstrom": {"Al": [[5.51, 8.39, 5.7], [2.75, 3.39, 0.2], [0.37, 4.66, 3.72], [5.71, 8.08, 8.87], [8.12, 9.89, 10.3], [8.78, 3.91, 6.26], [8.54, 7.79, 5.16], [9.02, 2.07, 1.18], [5.66, 2.69, 5.65], [1.52, 3.3, 5.84], [6.3, 1.45, 2.68], [2.09, 9.71, 1.96]], "N": [[9.18, 3.51, 10.58], [8.67, 4.71, 8.05], [2.29, 3.9, 7.52], [0.25, 0.18, 7.11]], "O": [[3.36, 6.54, 6.16], [4.84, 4.97, 7.56], [2.48, 0.83, 8.6], [5.23, 0.15, 2.18], [8.53, 6.73, 6.48], [3.98, 3.55, 9.6], [10.54, 0.85, 4.4], [3.14, 10.06, 6.73], [4.7, 9.06, 4.31], [6.65, 6.71, 8.46], [2.14, 1.69, 5.97], [6.41, 8.37, 2.39], [5.94, 0.75, 5.98], [10.5, 1.64, 1.92], [5.45, 0.75, 9.55], [9.06, 2.14, 8.24], [4.72, 4.33, 5.1], [3.33, 4.17, 1.68], [7.0, 4.95, 2.98], [8.59, 10.21, 8.69], [2.13, 0.57, 2.93], [2.32, 1.78, 0.42], [7.25, 3.25, 5.91], [1.4, 5.05, 5.16], [8.53, 0.5, 6.03], [7.93, 6.69, 0.83], [9.23, 4.33, 4.5], [9.54, 7.08, 3.85], [1.14, 3.02, 3.88], [10.49, 3.53, 6.61], [5.83, 6.7, 5.67], [5.78, 2.5, 1.23], [5.43, 2.46, 3.85], [10.36, 6.19, 0.28], [7.2, 8.98, 5.32], [0.95, 6.4, 7.38], [2.72, 6.6, 0.75], [5.51, 9.05, 7.4], [6.69, 8.76, 10.33], [7.73, 0.96, 0.42], [3.76, 8.72, 1.8], [9.89, 9.09, 5.06], [9.08, 7.26, 9.0], [8.02, 2.61, 2.58], [1.37, 7.63, 5.01], [0.13, 0.86, 9.72], [9.3, 8.86, 0.5], [1.15, 4.21, 10.46], [3.98, 5.99, 3.14], [1.91, 9.82, 0.24], [6.84, 2.96, 9.4], [1.29, 5.66, 2.64], [7.33, 0.42, 3.68], [4.62, 2.44, 7.19], [0.86, 8.73, 2.69], [9.78, 4.49, 2.23], [4.11, 8.24, 9.59], [5.29, 6.78, 0.72]], "Si": [[8.36, 4.11, 3.11], [1.94, 0.52, 7.03], [1.72, 0.64, 10.09], [4.71, 5.64, 6.09], [6.27, 1.84, 10.42], [9.77, 0.67, 8.4], [8.15, 6.36, 8.0], [10.29, 4.61, 0.63], [2.77, 5.69, 2.11], [8.38, 3.38, 9.08], [10.02, 0.05, 5.63], [6.64, 7.61, 1.0], [9.23, 7.32, 0.02], [0.86, 1.51, 3.22], [3.9, 3.72, 8.01], [1.77, 6.42, 5.98], [0.22, 8.09, 3.97], [7.22, 0.07, 5.21], [3.9, 7.65, 0.47], [5.08, 9.28, 2.78]], "Zr": [[4.68, 0.36, 7.69], [5.1, 4.28, 2.98], [0.62, 4.66, 8.24]]}}, "density": {"method": "The volume that VASP's r²SCAN+rVV10 gave after the learned potential's quench.", "known_error": "It was 4% from the measured density (root mean square) in 45 oxide glasses and dense films.", "g_per_cm3": 3.0}, "thermal_conductivity": {"method": "Calculated by the harmonic theory of Allen and Feldman, in r²SCAN+rVV10 without spin, by our plane-wave PAW DFT code. That relaxed the cell's atoms again at its volume, to 0.003 eV/Å, and found its force constants by perturbation theory, at 500 eV and Γ. They were interpolated to 4×4×4 wavevectors, with the long-ranged forces of the Born charges. A mode's diffusivity sums its couplings to the others by the heat flux, and we gave that sum's delta function a Gaussian's standard deviation of 1.5 meV, which is four spacings of the lower half of the modes. The modes have Bose–Einstein statistics, and the structure is frozen at every temperature. Anharmonicity, the long free paths of sound waves, any electrons' heat and a film's interfaces are left out.", "known_error": "It usually reads low, and it failed its check on films. For about 55 bulk oxide glasses at room temperature, it gave a median 0.8 of the measured value, and 0.65 to 1.1 for eight in ten. About a quarter of those were measured as diffusivities, which we multiplied by our own heat capacities. For 19 oxide and nitride films the median was 0.8 too, but that range was 0.5 to 1.6, and it predicted the changes between one laboratory's films no better than assuming none. In–Zn and In–Ga–Zn oxides read 0.45 to 0.75, and no oxide of Hf or Zr could be checked. Other temperatures are nearly unchecked, and the cold values can be much lower still, as Si₃N₄'s was at 100 K.", "at_300_k_w_per_m_k": 0.913, "along_x_y_and_z_at_300_k_w_per_m_k": [0.831, 0.903, 1.0], "by_temperature_w_per_m_k": {"100 K": 0.408, "150 K": 0.595, "200 K": 0.733, "250 K": 0.836, "300 K": 0.913, "400 K": 1.02, "500 K": 1.08, "600 K": 1.12}}, "dielectric_response": {"method": "Perturbation theory in r²SCAN+rVV10 by our DFT code, on a shifted 2×2×2 mesh, with the ions' part from the harmonic modes at Γ. One soft mode can dominate that part in a cell.", "known_error": "These weren't themselves checked against measurements. In 356 oxide cells both constants were a median 2% above those of a method in VASP, whose static constant erred by about 25% against measured oxides. That one was 1.6 to 1.8 times too high for five of nine films with much La or Zr, and only 0.4 to 0.6 of the four highest measured constants, those of Nb₂O₅, SrTa₂O₆, LaLuO₃ and a bismuth borate.", "electronic_dielectric_constant": 2.76, "static_dielectric_constant": 6.65, "mean_born_charges_e": {"Al": 2.81, "N": -2.14, "O": -1.76, "Si": 3.22, "Zr": 4.24}}, "run_times": ["r²SCAN+rVV10 relaxation, perturbation theory with a field and Allen–Feldman sums in our DFT code (97 atoms): 347 s on 16 vCPUs (AMD EPYC)."]}